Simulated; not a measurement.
{"formula": "Ba4Sn2O", "space_group": "P2_1/m", "property": "orbital make-up of the electronic states", "method": {"name": "r²SCAN, with Löwdin's projections of the states", "program": "our DFT code", "known_error": "In our tests on 61 crystals, our DFT code and VASP agreed within 0.05 eV on a centre and 1 point on a share nine times in ten, but another choice of orbitals often changes a share by 10 to 60% of itself, and typically moves a centre by 0.1 eV, or by 0.3 for an early metal's d and 0.7 for a metal's p."}, "notes": ["Our DFT code projects the states on free atoms' orbitals, made orthogonal by Löwdin's method, and our own script averages over energy, so counts and shares are approximate.", "A shell's centre is the mean energy of the middle 80% of its filled states, over all its element's atoms, and its marks are the means around their 10% and 90% points. Its count includes its share of the bonds, so a formally empty shell has one too.", "What a shell has below the lowest energy that is counted, as in the 2s bands of N, O and F, is left out, so its count can be short.", "Energies are from the Fermi level, and states are counted down to −12 eV, or −17 for Ba 5p and Sn 5s. A shell may have gaps between its marks, so its centre is a mean and needn't be a level. Weight in a distant band can pull a mark far out, and the centre too.", "Densities of states are of both spins, and are converged to about 5%, except beside narrow peaks and in dips. Those at the Fermi level are averaged over about 0.1 eV, so beside a steep edge they take in its tail.", "The rest of the states lies in shells that aren't named, such as most elements' outer s, or in no orbital, as between the atoms. Most metals' empty p shells aren't projected on, so their neighbours' counts and shares take in part of that weight.", "The empty d shell of Ba is projected on for the shares, and not for the counts.", "The d shell of Ba is wide enough to take in part of the neighbours' states, so its weight at the Fermi level can be too high.", "These states are calculated without spin–orbit coupling, which would split Ba 5p and Sn 5p."], "caution": "The crystal's structure or ground state is in some doubt; see the notes after the results.", "structure": {"cell": {"a": 8.376, "b": 7.612, "c": 8.923, "beta": 104.19}, "sites": [["Ba", "2e", 0.076, 0.25, 0.377], ["Ba", "2e", 0.5858, 0.25, 0.4387], ["Ba", "4f", 0.2723, 0.0026, 0.0656], ["Sn", "2e", 0.3591, 0.25, 0.7425], ["Sn", "2e", 0.9981, 0.25, 0.7585], ["O", "2e", 0.3152, 0.25, 0.2511]], "relaxed_in": "r²SCAN", "starting_structure": "a calculated one from the Alexandria database"}, "values": {"filled_shells": {"Ba 5p": {"electrons_per_atom": 5.9, "centre_eV": -14.26, "lower_mark_eV": -14.7, "upper_mark_eV": -13.7}, "Sn 5s": {"electrons_per_atom": 1.7, "centre_eV": -6.77, "lower_mark_eV": -7.7, "upper_mark_eV": -5.7}, "Sn 5p": {"electrons_per_atom": 3.8, "centre_eV": -1.34, "lower_mark_eV": -2.5, "upper_mark_eV": -0.6}, "O 2p": {"electrons_per_atom": 5.2, "centre_eV": -4.0, "lower_mark_eV": -4.1, "upper_mark_eV": -3.9}}, "states_at_the_fermi_level_per_eV_per_atom": 0.13, "mean_states_per_eV_per_atom_in_ranges_from_the_fermi_level": {"−1.5 to 0 eV": 0.56, "−0.3 to 0 eV": 0.11, "0 to 0.3 eV": 0.31, "0 to 1.5 eV": 0.81}, "shares_at_the_fermi_level_percent": {"Ba 5d": 49, "Sn 5p": 25, "Sn 5s": 2, "O 2p": 1, "the rest": 23}, "states_at_the_fermi_level_per_eV_per_atom_of_its_element": {"Ba 5d": 0.11, "Sn 5s": 0.01, "Sn 5p": 0.11, "O 2p": 0.006}}, "ground_state": {"method": "r²SCAN", "program": "our DFT code", "energy_above_hull_meV_per_atom": 90, "magnetic_order": "none"}, "notes_on_the_results": {"notes": ["Within 1.5 eV of the Fermi level the density of states, per eV and atom and averaged over about 0.1 eV, is highest (1.32) at +1.10 eV. Within 1.5 eV of the Fermi level it is lowest (0.095) at −0.05 eV.", "The remaining notes are on the crystal's structure and ground state.", "The ground state's bands, in r²SCAN, touch or overlap only slightly, and that functional can close a real gap."]}, "run_times": {"this_property": ["Our DFT code, r²SCAN single point with density of states, 2 runs (14 atoms, 100 k-points, 576-point k-mesh for the density of states): 66 to 67 s each on 16 vCPUs (AMD EPYC).", "Of these, the runs added for the analysis of the shells (methods run: r²SCAN) used 18 vCPU-minutes.", "Of these, the runs added for the analysis of the Fermi level (methods run: r²SCAN) used 18 vCPU-minutes.", "A calculation may also rest on runs that weren't added for it."]}}